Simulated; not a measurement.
{"formula": "Sr2Zn3InGe4", "space_group": "P-4m2", "property": "electric field gradients and quadrupole couplings", "method": {"name": "r²SCAN", "program": "dft", "known_error": "In our tests on 74 crystals, 83 quadrupole couplings of various elements lay typically 10% from the measured ones, and within 25% four times in five, though small ones can be far off."}, "notes": ["The gradients are for atoms at rest. Vzz is the tensor's principal value of largest size. A coupling is the size of eQVzz/h, for the isotope's tabulated quadrupole moment Q (Stone, IAEA, INDC(NDS)-0833, 2021). A site's number counts its element's sites in the structure's order.", "Spin–orbit coupling is left out, which can move the gradients at and beside In. In our tests it moved some heavy elements' by next to nothing, and Bi's in Bi₂Se₃ by over half."], "caution": "Some of these results are doubtful; see the notes after them.", "values": {"sites": {"Sr": {"Vzz_1e21_V_per_m2": 1.57, "asymmetry": 0.44, "isotope": "87Sr", "quadrupole_coupling_size_MHz": 11.6, "highest_NQR_line_MHz": 1.9}, "Zn1": {"Vzz_1e21_V_per_m2": -2.42, "asymmetry": 0.0, "isotope": "67Zn", "quadrupole_coupling_size_MHz": 7.13, "highest_NQR_line_MHz": 2.14}, "Zn2": {"Vzz_1e21_V_per_m2": -1.05, "asymmetry": 0.18, "isotope": "67Zn", "quadrupole_coupling_size_MHz": 3.09, "highest_NQR_line_MHz": 0.92}, "In": {"Vzz_1e21_V_per_m2": -6.21, "asymmetry": 0.0, "Vzz_axis": "along c", "isotope": "115In", "quadrupole_coupling_size_MHz": 116, "highest_NQR_line_MHz": 19.3}, "Ge1": {"Vzz_1e21_V_per_m2": -13.2, "asymmetry": 0.0, "isotope": "73Ge", "quadrupole_coupling_size_MHz": 62.7, "highest_NQR_line_MHz": 10.4}, "Ge2": {"Vzz_1e21_V_per_m2": -13.5, "asymmetry": 0.0, "isotope": "73Ge", "quadrupole_coupling_size_MHz": 64.2, "highest_NQR_line_MHz": 10.7}, "Ge3": {"Vzz_1e21_V_per_m2": 2.57, "asymmetry": 0.38, "isotope": "73Ge", "quadrupole_coupling_size_MHz": 12.2, "highest_NQR_line_MHz": 2.01}}}, "structure": {"cell": {"a": 4.498, "c": 10.661}, "sites": [["Sr", "2g", 0, 0.5, 0.2646], ["Zn", "1a", 0, 0, 0], ["Zn", "2g", 0, 0.5, 0.6217], ["In", "1b", 0.5, 0.5, 0], ["Ge", "1c", 0.5, 0.5, 0.5], ["Ge", "1d", 0, 0, 0.5], ["Ge", "2g", 0, 0.5, 0.8554]], "relaxed_in": "r²SCAN", "starting_structure": "a calculated one from the Alexandria database"}, "ground_state": {"method": "r²SCAN", "program": "dft", "energy_above_hull_meV_per_atom": 36, "magnetic_order": "none"}, "notes_on_the_results": {"notes": ["By Löwdin's projections, In's p orbital along the axis of Vzz holds 0.71 electrons, and the two across it 0.69 each on average. These counts move charge from anions to cations, so they compare only between sites with like neighbours, and to about 0.03 electron. In our tests an imbalance of under 0.2 electron followed the gradient poorly.", "At Sr, Zn1, Zn2, Ge1, Ge2 and Ge3, a coarser mesh of k-points may change the gradient by up to a quarter, or by 0.04 × 10²¹ V/m² where it is small."]}, "run_times": {"this_property": ["r²SCAN single point with electric field gradients (10 atoms, 1,960 k-points): 28 s on 16 vCPUs (AMD EPYC).", "r²SCAN single point with electric field gradients (10 atoms, 864 k-points): 51 s on 4 vCPUs (AMD EPYC).", "r²SCAN single point (10 atoms, 384 k-points): 41 s on 4 vCPUs (AMD EPYC).", "Together these used 14 vCPU-minutes."]}}